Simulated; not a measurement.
{"formula": "Sr3TaP4", "space_group": "Pnma", "property": "plasma frequency and Fermi velocity", "method": {"name": "r²SCAN+rVV10", "program": "The DFT code and BoltzTraP2 26.3.1", "known_error": "In our tests on 28 metals, its plasma frequencies missed the measured ones by 13% in the median and were mostly too high, most of all in the magnets Fe and FeSn, at 1.7 and 2.6 times the measured."}, "notes": ["BoltzTraP2 interpolated the bands from 15840 irreducible k-points. The sums over the Fermi surface are at 300 K, without spin–orbit coupling. The plasma frequency is Drude's, unscreened. All electrons are taken to have one mean free path λ, which isn't calculated. Correlations that make electrons heavier are left out."], "caution": "Some of these results are doubtful; see the notes after them.", "structure": {"cell": {"a": 8.557, "b": 10.213, "c": 9.412}, "sites": [["Sr", "4c", 0.1432, 0.25, 0.0791], ["Sr", "8d", 0.0595, 0.5488, 0.3082], ["Ta", "4c", 0.2444, 0.25, 0.5223], ["P", "4c", 0.0008, 0.25, 0.4026], ["P", "4c", 0.1877, 0.25, 0.7633], ["P", "8d", 0.1317, 0.5413, 0.9839]], "relaxed_in": "r²SCAN+rVV10", "starting_structure": "a calculated one from the Alexandria database"}, "values": {"plasma_frequency_eV": 1.36, "rms_fermi_velocity_1e5_m_per_s": 4.38, "resistivity_times_mean_free_path_1e-16_ohm_m2": 126, "lowest_plasma_frequency_eV": 0.22, "highest_plasma_frequency_eV": 2.32, "resistivity_times_mean_free_path_along_best_axis_1e-16_ohm_m2": 43.8, "resistivity_times_mean_free_path_along_worst_axis_1e-16_ohm_m2": null}, "ground_state": {"method": "r²SCAN+rVV10", "program": "dft", "energy_above_hull_meV_per_atom": 99, "magnetic_order": "none"}, "notes_on_the_results": {"notes": ["The plasma frequency is 2.32 eV along b, 0.31 along a and 0.22 along c, with a root mean square of 1.36. On their own k-mesh, these sums have 0.095 states per eV and atom at the Fermi level.", "The resistivity times λ is 43.8 × 10⁻¹⁶ Ω m² along b, 1600 along a and 2800 along c, with a harmonic mean of 126. A product of over 999 isn't given as a value, since it is only rough, and the k-mesh's noise can make it far too low.", "Its free electrons move almost only along one direction. Such a metal often opens a gap by a Peierls distortion, which needs a larger cell or less symmetry than the relaxation allows."]}, "run_times": {"this_property": ["r²SCAN+rVV10 single point with band energies, 41 runs (32 atoms, 54 k-points): from 33 s (bands at 63 k-points) to 7.0 min (bands at 833 k-points) on 16 vCPUs, summing to 2.0 h.", "BoltzTraP2, band interpolation and Boltzmann transport, 6 runs (32 atoms, 4 bands): from 2 s (26 irreducible k-points) to 22 s (2,178 irreducible k-points) on 4 vCPUs (Intel Xeon), summing to 35 s.", "BoltzTraP2, band interpolation and Boltzmann transport, 2 runs (32 atoms, 4 bands): 1.9 min (5,850 irreducible k-points) and 20 min (15,840 irreducible k-points) on 32 vCPUs.", "Together these used 44 vCPU-hours."]}}